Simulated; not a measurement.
{"film": "amorphous In–Ga–Zn oxide (In:Ga:Zn = 1:1:2)", "defect": "an oxygen vacancy", "method": "Plane-wave PAW DFT in VASP 6.6.1, with the potentials In_d, Ga_d_GW, Zn, O and H, at 450 eV, in a periodic amorphous cell of about 72 metal atoms, made self-consistent at the one k-point (¼, ¼, ¼). Each run begins with a rough one in PBEsol, which in a charged cell gives a BRMIX warning, as it starts from neutral atoms. Every run is a single point at a structure that r²SCAN relaxed in our DFT code, in a cell that a learned potential had quenched. A defect's structure is a minimum from a search about one site. It needn't be the lowest there, nor its charge the stable one. The cell has one defect for about 100 O, and a uniform background cancels any charge. Its O are matched to the perfect film's by the least movement, which also names any vacant site, and a distance from the defect is from the nearest of that site and its H. r²SCAN and LAK are meta-GGAs, and HSE06 is a screened hybrid. A shift is a core electron's binding energy, as XPS sees it, less its element's mean in the perfect cell. An initial-state shift has no hole, and is that of the depth of r²SCAN's 1s level, for the metals too. A shift with the hole comes from the cost in total energy of taking an electron from one atom's O 1s, In 3d, Ga 2p or Zn 2p shell and out of the cell, while the valence electrons relax, without spin, and the atoms and the other core electrons are held. That cost less the 1s level's depth is set against its mean over eight O, or two atoms of that metal, drawn at random from the perfect cell, and the difference is added to the initial-state shift. A defect's cell is aligned with the perfect one on the levels of the half of the atoms that lie furthest from the defect. The atoms described are any hydroxyl's O, the nearest metal to any H on metal and, where electrons are trapped, the nearby metal or pair of metals whose spheres gain most s electrons in r²SCAN. Beside an H, those must also match the metals that hold the electrons in our DFT code. If that leaves no O or no metal, the most changed one is added, which is that within 4 Å whose 1s level the defect moves most, up or down. In, Ga and Zn count as bonded to O within 2.65, 2.35 and 2.5 Å, and to H within 2.45, 2.2 and 2.25, and H to O within 1.3.", "film's_making": "The film is modelled by 8 cubic, periodic and stoichiometric cells of 162 atoms, with no surface and no hydrogen of their own. A learned potential cooled each from a melt, at 30 K/ps from 1,900 to 700 K, at no pressure. Most compositions were cooled more slowly, but those like this one then tend to crystallise. r²SCAN relaxed the cells to zero pressure, though a cube keeps a shear stress of about 1 GPa, and aged them: it put a vacancy (neutral, and +2) or a proton at each O, or a hydride beside each metal atom, relaxed, undid that and relaxed again, and kept any form that was over 0.04 eV lower with no O–O or metal–metal bond. A wider search can still find lower ones. A sputtered or ALD film isn't made so, and its structure may differ.", "known_errors": "An initial-state shift can have the wrong sign beside a defect: in our first 450 or so defects, r²SCAN's hole added 0.4 to 1.0 eV at a hydroxyl, and took 0.3 to 1.0 eV from a metal with trapped electrons, 0.2 ± 0.1 from a hydride's metal and 0.1 ± 0.2 from an O beside a vacancy. Beside a charged defect that was alone, with no free carriers, the shifts would be roughly 0.2 eV higher for each positive charge and lower for each negative one, which can be 100% of them, and that isn't added. The few drawn atoms leave the zero of the shifts with a hole unsure by about 0.04 eV, or 8% of a shift of 0.5 eV. In five defects' cells, a cutoff of 600 eV or four k-points moved r²SCAN's shifts by at most 0.01 eV, or 2% of their mean size. Between gases, such shifts were within about 5% of those of PySCF with all electrons, though each metal had only two or three gases. No larger cell was tried, and no second code has repeated a film.", "lab_check": "Against hydroxyls' measured O 1s shifts in eight crystalline hydroxides and oxyhydroxides, r²SCAN's were 14% (0.16 eV) off on average, mostly too small, which passes our bar of 25%. LAK's and HSE06's were 12% off. In amorphous InGaZnO₄, ZnGa₂O₄ and ZnAl₂O₄, seven separations of O 1s from a metal's line, less the same in that metal's own oxide, were 92% (0.23 eV) off in r²SCAN, which misses that bar, though the sources themselves scatter by 0.1 to 0.3 eV. The shifts of metal–metal bonds in GaSe and InSe had the right sign and were 33% too small, but are too few for a test. No shift at a vacancy or a hydride was checked.", "series": "XPS shifts: oxygen vacancies in amorphous In–Ga–Zn oxide (In:Ga:Zn = 1:1:2)", "cell": {"name": "cell 3, site 109, from a later search", "atoms_with_no_defect": "In18 Ga18 Zn36 O90", "side_Å": 12.61, "film's_density_g/cm³": 5.67}, "charge": "+2", "metals_about_the_vacant_site_in_the_perfect_film": "In2Zn2", "atoms_within_4_Å_of_the_defect_or_described_below,_by_their_numbers_in_this_cell,_xyz_in_Å": "the vacant site: 0.00 0.00 0.00; O 116: 1.16 -0.41 1.32; Zn 63: 1.74 0.49 -0.37; O 158: 0.76 -1.10 -1.47; In 7: -0.18 1.13 1.95; In 16: -1.53 -0.51 -1.70; O 135: -1.43 1.61 -1.47; Zn 50: 0.51 -2.18 1.60; O 157: 1.34 2.30 1.04; O 124: 1.55 1.47 -2.12; O 147: -3.00 -0.35 0.23; O 143: -1.60 -0.10 2.91; Ga 22: 0.07 2.50 -2.19; Ga 29: 1.22 -2.87 -1.23; O 153: -1.81 2.49 1.39; O 74: 0.16 -3.38 0.27; Zn 61: 1.53 -0.26 -3.14; Zn 65: -2.63 -1.45 1.93; O 127: -1.78 -2.61 -1.68; O 160: 3.64 -0.02 -0.32; O 125: -0.60 -0.25 -3.68; Zn 42: -3.43 1.41 0.95; O 128: 1.06 1.09 3.66", "atoms": [{"line": "O 1s of atom 74", "is": "the most changed O within 4 Å", "neighbours_(and_how_many_O_each_metal_has)": "Zn at 1.83 Å (3 O), Ga at 1.86 Å (4 O), Ga at 1.91 Å (4 O)", "from_the_defect_Å": 3.4, "in_the_perfect_film": "Ga at 1.82 Å (4 O), Zn at 1.89 Å (4 O), Zn at 2.03 Å (4 O)", "moved_from_there_Å": 0.32, "initial-state_shift_in_r²SCAN_eV": 0.39, "of_which_the_change_from_the_perfect_film_eV": 1.05, "shift_with_the_hole_eV": {"r²SCAN": 0.6, "LAK": 0.6, "HSE06": 0.63}}, {"line": "Zn 2p of atom 50", "is": "the most changed metal within 4 Å", "neighbours": "O at 1.83, 1.90 and 1.92 Å; nearest metal Zn at 2.84 Å", "from_the_defect_Å": 2.75, "in_the_perfect_film": "O at 1.89, 1.92, 1.98 and 2.00 Å; nearest metal Zn at 2.84 Å", "moved_from_there_Å": 1.66, "initial-state_shift_in_r²SCAN_eV": 1.07, "of_which_the_change_from_the_perfect_film_eV": 1.67, "shift_with_the_hole_eV": {"r²SCAN": 0.75, "LAK": 0.75, "HSE06": 0.8}}], "other_atoms_within_4_Å": {"columns": "the atom (and its neighbours), its distance from the defect in Å, its initial-state shift in r²SCAN, and the change in that from the perfect film, in eV", "rows": ["O 116 (In2Zn2, was In2Zn) 1.81 0.17 0.79", "Zn 63 (5 O, was 4 O) 1.85 0.04 -0.01", "O 158 (InGaZn2, was GaZn2) 1.99 0.06 0.64", "In 7 (5 O) 2.26 0.31 -0.02", "In 16 (6 O) 2.34 0.67 0.27", "O 135 (InGaZn) 2.61 0.50 0.14", "O 157 (In3Zn) 2.86 0.03 -0.23", "O 124 (GaZn2) 3.01 0.03 0.05", "O 147 (In2Zn2) 3.03 0.12 0.05", "O 143 (InZn3) 3.32 0.52 0.10", "Ga 22 (4 O) 3.32 0.17 0.06", "Ga 29 (4 O) 3.35 0.02 0.47", "O 153 (In2GaZn) 3.38 0.91 0.07", "Zn 61 (5 O) 3.50 0.14 0.40", "Zn 65 (5 O) 3.57 0.35 0.17", "O 127 (In2Ga) 3.57 0.37 0.20", "O 160 (InGaZn2, was GaZn2) 3.65 0.49 0.89", "O 125 (InGaZn2) 3.74 0.20 -0.03", "Zn 42 (4 O) 3.83 0.35 -0.01", "O 128 (In4) 3.96 -0.03 -0.16"]}, "initial-state_shifts_in_r²SCAN_of_the_cell's_89_O": {"mean_change_from_the_perfect_film_of_the_13_within_4_Å_eV": 0.27, "greatest_eV": {"here": 0.91, "at_the_same_sites_in_the_perfect_film": 0.84}, "number_over_+0.8_eV": {"here": 1, "at_the_same_sites_in_the_perfect_film": 1}}, "rough_addition_to_the_shifts_beside_the_defect_if_it_were_alone,_with_no_background_or_free_carriers,_as_a_point_charge_in_the_film's_calculated_static_permittivity_eV": 0.46, "mean_seconds_for_one_hole_on_16_vCPUs,_with_the_last_two_starting_from_r²SCAN's_orbitals": {"the start in PBEsol": 211, "r²SCAN": 334, "LAK": 382, "HSE06": 2336}, "run_times": ["r²SCAN ground state, with core levels and field gradients, in VASP, 2 runs (161 to 162 atoms): 491 to 555 s each on 16 vCPUs (AMD EPYC, Intel Xeon).", "single points with a core hole in r²SCAN, then LAK, then HSE06, in VASP, 2 runs (161 atoms): 3,079 to 3,452 s each on 16 vCPUs (AMD EPYC).", "LAK ground state, with core levels and field gradients, in VASP (161 atoms): 851 s on 16 vCPUs (Intel Xeon).", "HSE06 ground state, with core levels and field gradients, in VASP (161 atoms): 3,562 s on 16 vCPUs (Intel Xeon)."]}